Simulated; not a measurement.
{"formula": "Cs2AmBr6", "space_group": "P-3m1", "property": "relaxed structure and formation energy", "method": {"name": "r²SCAN+rVV10", "program": "dft", "known_error": "On compounds of Pa to Cm in our tests, with or without rVV10, it missed over 50 measured formation enthalpies by 0.07 to 0.08 eV per atom and 147 volumes by 2.2% on average."}, "notes": ["DFT took every step of the relaxation. No distortion of lower symmetry was looked for, except any that an order of spins or orbitals brings, so the crystal may be unstable against one.", "The values with spin–orbit coupling rest on a further run, with no atom moved and the spins started along c. All the others leave it out. With Pa to Cm we haven't tested the coupling's effect on the formation energy against measurement, and it can differ much between functionals and between programs.", "The hull is built from a list of measured and predicted phases of these elements, in the same method. Most of those were relaxed by a learned potential and then loosely by DFT, which in a few left the potential's cell as it was.", "In our tests the cohesive energies of Th to Cm missed by up to 1 eV per atom.", "The density takes Am's mass number as 243.", "Nearly all the compounds of Am from which the hull is built are copies of like elements' compounds, so a missing competing phase is likelier than usual.", "A partly filled 5f shell has several states in r²SCAN, and a calculation can end in one that is up to 0.1 eV per atom above the lowest, with another gap and another ranking of the magnetic orders. In our tests against measurement, r²SCAN bound trivalent americium too weakly, by about 0.8 eV for each Am atom, and tetravalent by 0.4. So it can make americium divalent where it really isn't.", "The moments on americium are the spins alone, without the orbital moment, which opposes the spin and is usually as large or larger. The real moments on americium, and their order, may be quite different, or they may vanish.", "Americium has no stable isotope, so this crystal is radioactive.", "r²SCAN+rVV10 can choose the wrong magnetic order, or give one to a crystal that really has none."], "caution": "Some of these results are doubtful; see the notes after them.", "structure": {"cell": {"a": 7.716, "c": 6.305}, "sites": [["Cs", "2d", "1/3", "2/3", 0.2534], ["Am", "1a", 0, 0, 0], ["Br", "6i", 0.1711, 0.8289, 0.7552]], "relaxed_in": "r²SCAN+rVV10", "before_relaxation": {"source": "a guess, made by putting other elements into another crystal's structure, with its cell estimated from like compounds, by learned potentials and a fit to DFT's volumes", "space_group": "P-3m1", "cell": {"a": 7.823, "c": 6.403}, "sites": [["Cs", "2d", "1/3", "2/3", 0.2702], ["Am", "1a", 0, 0, 0], ["Br", "6i", 0.1692, 0.8308, 0.7602]]}}, "values": {"formation_energy_eV_per_atom": -1.78, "energy_above_hull_meV_per_atom": 11, "cohesive_energy_eV_per_atom": 3.23, "band_gap_eV": 0.17, "gap_is_direct": false, "least_direct_gap_eV": 0.34, "density_g_per_cm3": 5.05, "volume_Å3_per_atom": 36.12, "magnetic_order": "ferromagnetic", "kind_of_order_is_decided_in_this_method": false, "net_moment_μB_per_formula_unit": 5.0, "formation_energy_with_spin_orbit_eV_per_atom": -1.812, "band_gap_with_spin_orbit_eV": 0.16, "dimensions_of_bonding": 3, "is_polar": false, "nearest_neighbours_Å": {"Am–Br": 2.76, "Cs–Br": 3.82}, "neighbours": {"Cs": "12 Br (3 at 3.82, 3 at 3.84 and 6 at 3.86 Å) [CsBr₁₂ anticuboctahedron]", "Am": "6 Br at 2.76 Å [AmBr₆ octahedron]", "Br": "1 Am at 2.76 Å and 4 Cs (1 at 3.82, 1 at 3.84 and 2 at 3.86 Å)"}, "lowest_mixture_of_other_formulas": [{"formula": "Cs2AmBr5", "space_group": "Pnma", "share_of_atoms": 0.593, "formation_energy_eV_per_atom": -2.006, "structure_is_by_analogy": true}, {"formula": "CsBr3", "space_group": "Pnma", "share_of_atoms": 0.222, "formation_energy_eV_per_atom": -1.102, "structure_is_from": "the Materials Project"}, {"formula": "CsAm2Br7", "space_group": "Pnma", "share_of_atoms": 0.185, "formation_energy_eV_per_atom": -1.93, "structure_is_by_analogy": true}], "energy_above_that_mixture_meV_per_atom": 11}, "notes_on_the_results": {"notes": ["Opposed spins lay about as low or lower in the rougher runs, and that order may not have been relaxed in the structure by which parallel spins then gained, so the kind of order isn't decided.", "The formation energy is relative to bcc Cs, double hcp Am (antiferromagnetic in r²SCAN+rVV10, unlike the real metal) and solid Br₂.", "Another structure of this formula, one built by analogy with a form of Cs₂NpBr₆, in space group Fm-3m, lies 8 meV per atom below the crystal. That structure has a formation energy of −1.788 eV per atom and 36.4 Å³ per atom, and is listed with 9 atoms in its primitive cell. On its own mesh of k-points, that structure's gap is 0.3 eV in r²SCAN+rVV10 (a full calculation may find another magnetic order, and a gap that differs by about 1 eV).", "The relaxed crystal is itself among the listed phases, one built by analogy with a form of Cs₂CeCl₆.", "A distortion to a lower symmetry strains the crystal by up to 0.7% and shifts atoms by up to 0.04 Å, which is averaged out in the structure that is given. Before that averaging, Am has 6 Br (4 at 2.74 and 2 at 2.79 Å).", "The band gap is indirect, from Γ to a point near k = (0.27, 0.27, 0). Both edges of the gap belong to the majority spin. The least direct gap within one spin lies at a point near k = (0.19, 0.19, 0). r²SCAN puts the filled 5f levels of americium too high and the empty ones too low, so the real gap may be much wider than r²SCAN's, as it was by 1.5 to 2 eV in our tests of three dioxides. Here k is in the reciprocal axes of the conventional cell.", "Spin–orbit coupling changes the gap by at most a third, and on average narrows the direct gaps by under a third of the least one, so the bands are taken not to be inverted by it."]}, "run_times": {"relaxation_and_ground_state": ["r²SCAN+rVV10 single point, 7 runs (9 atoms, spin-polarised): from 26 s to 84 s (both of those: 48 k-points, light settings) on 4 vCPUs, summing to 4.9 min.", "r²SCAN+rVV10 single point, 11 runs (spin-polarised, light settings): from 11 s (18 atoms, 36 k-points) to 3.3 min (36 atoms, 32 k-points) on 16 vCPUs (Intel Xeon), summing to 8.2 min.", "r²SCAN+rVV10 relaxation, 10 runs (spin-polarised): from 35 s (9 atoms, 120 k-points, 2 steps) to 24 min (36 atoms, 18 k-points, 11 steps) on 16 vCPUs, summing to 51 min.", "r²SCAN+rVV10 single point with band energies, 3 runs (9 atoms, spin-polarised): from 34 s (48 k-points, bands at 16 k-points) to 45 s (120 k-points, bands at 23 k-points) on 16 vCPUs (Intel Xeon), summing to 2.1 min.", "r²SCAN+rVV10+SOC single point with band energies, 2 runs (9 atoms, 48 k-points): 2.0 min (bands at 16 k-points) and 4.7 min (with a search for the band edges over many further k-points) on 16 vCPUs (Intel Xeon).", "Together these used 18 vCPU-hours."]}}